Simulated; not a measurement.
{"material": "amorphous Ca₀.₇Si₀.₃O₁.₃ on InP", "family": "amorphous insulators on silicon, germanium and other cubic channels", "design": {"channel": "InP", "host": "Ca", "guest": "Si", "share": 0.3, "nitrogen": 0}, "what": "one periodic stack of amorphous Ca₀.₇Si₀.₃O₁.₃ and InP(001), with two interfaces", "formula": "Ca47In48O99P40Si20", "method": "A stack is periodic, with two abrupt interfaces on InP(001), and has no native oxide, interlayer, hydrogen or fixed charge. Both of the channel's faces end in In. The insulator has just enough extra anions to take the electrons of the faces' cut bonds. The insulator was melted and quenched between the faces by the learned potential PET-MAD, with every mass set to 25 u, under restraints that keep the channel whole, its back bonds free of anions, the anions apart and the film unpolarised. Then r²SCAN relaxed it for up to about eight steps at one k-point, with the channel's inner planes held, and lined up the two sides by the potentials at their atoms. The insulator's edges are medians over 6 cells of the glass alone, which PET-MAD quenched and r²SCAN relaxed. They are from PBE0 with 1/ε∞ of exact exchange, in one snapshot of PET-MAD's zero-point and 300 K vibrations. The channel's edges are HSE06's at r²SCAN's lattice, with the valence edge raised as spin–orbit coupling raises r²SCAN's. The code is our DFT code, but for the channel's lattice and spin–orbit shift and the glass's ε∞, which are VASP's.", "check_against_measurements": {"summary": "This method failed its check, against internal photoemission from one group on 12 channels and photoemission from seven groups on silicon. Between channels, a change in the insulator's conduction edge over the channel's valence edge was 0.68 eV off (root mean square), where 0.5 was allowed and predicting no change gives 0.70. A change of insulator was 0.69 eV off for electrons, against 0.64, and 0.87 for holes, against 0.92. Without silica, both were about twice as far off as predicting no change. Against internal photoemission, the conduction edges of insulators other than silica lay 0.5 eV too low on silicon, on average, and 0.5 eV too high on germanium. Barriers for holes were 0.7 eV too high on average, and Al₂O₃'s and HfO₂'s on silicon 0.9 to 2.3 eV too high. Nine of the alloy channels weren't compared, SiGe among them. The channel's gap, which the barrier for electrons subtracts, is unchecked, as are the density, the permittivity and the bonds.", "properties": {}}, "caveats": ["The potential feels no long-range field, and it sets where the ions near the interface end up, and so the interface's dipole. Melting eight pairs again in r²SCAN moved their mean barriers by up to 0.7 eV, and the standard errors leave that out.", "A stack has a gap if r²SCAN gives it over 0.3 eV at its one k-point. The others are averaged in, and the mean is unsound if they are the majority.", "By our own rule, a cell is partly crystallised if its cations' strongest Bragg peak is over half a perfect crystal's. Glassy ones have 0.15 to 0.4 of it, and some lie between.", "The hybrid's gaps of these glasses can miss those of real films by about 2 eV either way. Silica's is 9.9 eV against a measured 8.9 (Afanas'ev and Stesmans, 2000)."], "this_stack": {"electron_barrier_ev": 2.362, "hole_barrier_ev": 2.646, "r2scan_gap_at_one_k_point_ev": 1.564}, "mean_of_all_stacks": {"electron_barrier_ev": 2.895, "hole_barrier_ev": 2.113, "percent_with_a_gap": 90.0}, "partly_crystallised": false, "strongest_bragg_peak_of_the_cations": 0.166, "mean_atom_of_the_channel_faces": {"bonds_to_insulator_anions": 2.25, "bonds_to_insulator_cations": 0.438, "bonds_along_the_face": 0.0, "share_with_under_four_bonds": 0.0}, "largest_force_left_ev_angstrom": 0.253, "quench_ps": 13.8, "structure_from_learned_potential": {"lattice_angstrom": [[11.81, 0.0, 0.0], [0.0, 11.81, 0.0], [0.0, 0.0, 35.088]], "sites_fractional": [["In", 0.9965, 0.9843, 0.4036], ["In", 0.2735, 0.2845, 0.4227], ["In", 0.0294, 0.5335, 0.4244], ["In", 0.2438, 0.7681, 0.4191], ["In", 0.5061, 0.9619, 0.4303], ["In", 0.7356, 0.2081, 0.4257], ["In", 0.4921, 0.5178, 0.4295], ["In", 0.7503, 0.7929, 0.4313], ["P", 0.1331, 0.3912, 0.3799], ["P", 0.3788, 0.1228, 0.3861], ["P", 0.1312, 0.8664, 0.3681], ["P", 0.3762, 0.6324, 0.3816], ["P", 0.6267, 0.376, 0.3889], ["P", 0.8779, 0.1395, 0.376], ["P", 0.6259, 0.8723, 0.3771], ["P", 0.8695, 0.6326, 0.3866], ["In", 0.01, 0.2638, 0.3364], ["In", 0.2608, 0.0124, 0.3368], ["In", 0.9884, 0.737, 0.3359], ["In", 0.2568, 0.5074, 0.3363], ["In", 0.5009, 0.2507, 0.3412], ["In", 0.7492, 0.0015, 0.3365], ["In", 0.5012, 0.7498, 0.3365], ["In", 0.7518, 0.4995, 0.3418], ["P", 0.125, 0.125, 0.2945], ["P", 0.375, 0.375, 0.2945], ["P", 0.125, 0.625, 0.2945], ["P", 0.375, 0.875, 0.2945], ["P", 0.625, 0.125, 0.2945], ["P", 0.875, 0.375, 0.2945], ["P", 0.625, 0.625, 0.2945], ["P", 0.875, 0.875, 0.2945], ["In", 0.0, 0.0, 0.2524], ["In", 0.25, 0.25, 0.2524], ["In", 0.0, 0.5, 0.2524], ["In", 0.25, 0.75, 0.2524], ["In", 0.5, 0.0, 0.2524], ["In", 0.75, 0.25, 0.2524], ["In", 0.5, 0.5, 0.2524], ["In", 0.75, 0.75, 0.2524], ["P", 0.125, 0.375, 0.2104], ["P", 0.375, 0.125, 0.2104], ["P", 0.125, 0.875, 0.2104], ["P", 0.375, 0.625, 0.2104], ["P", 0.625, 0.375, 0.2104], ["P", 0.875, 0.125, 0.2104], ["P", 0.625, 0.875, 0.2104], ["P", 0.875, 0.625, 0.2104], ["In", 0.0, 0.25, 0.1683], ["In", 0.25, 0.0, 0.1683], ["In", 0.0, 0.75, 0.1683], ["In", 0.25, 0.5, 0.1683], ["In", 0.5, 0.25, 0.1683], ["In", 0.75, 0.0, 0.1683], ["In", 0.5, 0.75, 0.1683], ["In", 0.75, 0.5, 0.1683], ["P", 0.125, 0.125, 0.1262], ["P", 0.375, 0.375, 0.1262], ["P", 0.125, 0.625, 0.1262], ["P", 0.375, 0.875, 0.1262], ["P", 0.625, 0.125, 0.1262], ["P", 0.875, 0.375, 0.1262], ["P", 0.625, 0.625, 0.1262], ["P", 0.875, 0.875, 0.1262], ["In", 0.0012, 0.9995, 0.0829], ["In", 0.247, 0.2496, 0.0864], ["In", 0.9938, 0.5044, 0.0861], ["In", 0.2585, 0.7433, 0.0848], ["In", 0.5022, 0.0, 0.0852], ["In", 0.7546, 0.2464, 0.0826], ["In", 0.5026, 0.5041, 0.0839], ["In", 0.7488, 0.752, 0.0822], ["P", 0.1294, 0.3839, 0.047], ["P", 0.368, 0.1212, 0.0452], ["P", 0.1271, 0.8602, 0.0434], ["P", 0.3926, 0.6386, 0.0392], ["P", 0.6258, 0.3766, 0.0428], ["P", 0.894, 0.136, 0.0383], ["P", 0.6297, 0.8906, 0.0402], ["P", 0.8716, 0.6192, 0.0409], ["In", 0.0014, 0.2999, 0.9979], ["In", 0.2597, 0.981, 0.005], ["In", 0.0403, 0.7046, 0.0028], ["In", 0.2669, 0.4928, 0.0066], ["In", 0.4712, 0.2689, 0.0087], ["In", 0.7692, 0.008, 0.9977], ["In", 0.4932, 0.7922, 0.9947], ["In", 0.7496, 0.4908, 0.9962], ["O", 0.5168, 0.2774, 0.6058], ["Ca", 0.1383, 0.8551, 0.788], ["O", 0.8535, 0.3589, 0.7063], ["O", 0.6813, 0.2503, 0.8996], ["Ca", 0.7471, 0.4683, 0.8616], ["O", 0.5811, 0.4521, 0.8299], ["Ca", 0.5265, 0.3967, 0.7728], ["O", 0.9356, 0.1378, 0.8178], ["O", 0.4885, 0.9118, 0.5603], ["Si", 0.886, 0.8255, 0.9439], ["O", 0.1568, 0.2439, 0.4648], ["O", 0.8304, 0.5494, 0.6275], ["Ca", 0.6595, 0.8718, 0.8979], ["Si", 0.7168, 0.3286, 0.7088], ["Si", 0.6381, 0.1524, 0.9306], ["Si", 0.3647, 0.9368, 0.5808], ["O", 0.6696, 0.6504, 0.8846], ["O", 0.6092, 0.0994, 0.4463], ["Ca", 0.8509, 0.4335, 0.7724], ["Ca", 0.0505, 0.3549, 0.7046], ["O", 0.397, 0.2984, 0.8828], ["Ca", 0.8231, 0.5508, 0.6887], ["Ca", 0.8652, 0.6967, 0.8543], ["Ca", 0.1324, 0.5879, 0.509], ["Ca", 0.9937, 0.6253, 0.6063], ["Ca", 0.874, 0.8062, 0.5516], ["Ca", 0.3897, 0.9797, 0.9086], ["Ca", 0.5592, 0.6127, 0.6975], ["O", 0.9834, 0.5494, 0.7327], ["O", 0.6009, 0.852, 0.4694], ["O", 0.3736, 0.8994, 0.9694], ["Si", 0.7376, 0.9402, 0.815], ["Ca", 0.602, 0.6392, 0.8131], ["Si", 0.3747, 0.0022, 0.7185], ["O", 0.7349, 0.7139, 0.7036], ["O", 0.7553, 0.1213, 0.953], ["Ca", 0.5419, 0.1249, 0.6445], ["Ca", 0.9879, 0.8436, 0.4774], ["O", 0.8697, 0.8392, 0.8984], ["O", 0.0359, 0.4391, 0.4755], ["Ca", 0.1955, 0.302, 0.9011], ["O", 0.6311, 0.9668, 0.6168], ["O", 0.8245, 0.7393, 0.4829], ["O", 0.6894, 0.2192, 0.6817], ["O", 0.5118, 0.6023, 0.4813], ["O", 0.8345, 0.3252, 0.8297], ["O", 0.07, 0.0321, 0.7721], ["O", 0.5441, 0.337, 0.5353], ["Ca", 0.9734, 0.11, 0.5614], ["O", 0.8594, 0.933, 0.4375], ["Ca", 0.2141, 0.1714, 0.79], ["O", 0.1045, 0.6999, 0.9021], ["Ca", 0.3857, 0.487, 0.518], ["O", 0.3931, 0.3852, 0.4523], ["Ca", 0.2611, 0.8256, 0.6714], ["O", 0.9196, 0.98, 0.5186], ["O", 0.3222, 0.8486, 0.8062], ["O", 0.0855, 0.8883, 0.6654], ["O", 0.4458, 0.4864, 0.5804], ["O", 0.5108, 0.1831, 0.8249], ["O", 0.5565, 0.7409, 0.9421], ["O", 0.7888, 0.2025, 0.4823], ["O", 0.153, 0.0706, 0.9691], ["Si", 0.1421, 0.8163, 0.884], ["O", 0.3618, 0.6185, 0.6727], ["O", 0.1786, 0.6627, 0.7098], ["Ca", 0.5106, 0.3772, 0.9274], ["O", 0.9892, 0.0913, 0.9163], ["O", 0.3388, 0.0676, 0.7584], ["Si", 0.7148, 0.5707, 0.6023], ["Ca", 0.8658, 0.178, 0.6511], ["O", 0.7496, 0.0076, 0.855], ["Ca", 0.3956, 0.4805, 0.8511], ["Si", 0.0766, 0.647, 0.7432], ["O", 0.8447, 0.1999, 0.5915], ["O", 0.3752, 0.3854, 0.9772], ["O", 0.1432, 0.93, 0.9115], ["O", 0.0663, 0.3307, 0.945], ["Ca", 0.2773, 0.6253, 0.9189], ["O", 0.9203, 0.8029, 0.6175], ["O", 0.7169, 0.807, 0.8191], ["O", 0.3077, 0.122, 0.8458], ["O", 0.0559, 0.1867, 0.6747], ["O", 0.2073, 0.4098, 0.5194], ["Ca", 0.419, 0.7835, 0.5018], ["O", 0.3033, 0.6633, 0.5338], ["O", 0.8672, 0.3902, 0.9704], ["Si", 0.9834, 0.9147, 0.6356], ["Ca", 0.7372, 0.2572, 0.5465], ["O", 0.3407, 0.3215, 0.8102], ["Ca", 0.4532, 0.0054, 0.8055], ["O", 0.1188, 0.677, 0.4504], ["O", 0.6538, 0.449, 0.7024], ["O", 0.3402, 0.8335, 0.6108], ["O", 0.7523, 0.6443, 0.5657], ["O", 0.1768, 0.648, 0.6327], ["O", 0.372, 0.8627, 0.7251], ["O", 0.3477, 0.8796, 0.4516], ["Ca", 0.9424, 0.9894, 0.8653], ["Si", 0.5859, 0.6211, 0.9206], ["O", 0.2834, 0.8012, 0.8797], ["O", 0.7966, 0.593, 0.8011], ["O", 0.0252, 0.333, 0.7886], ["O", 0.7674, 0.8655, 0.9627], ["O", 0.8722, 0.0938, 0.742], ["O", 0.8844, 0.9802, 0.6603], ["Si", 0.378, 0.7941, 0.844], ["Si", 0.112, 0.337, 0.4971], ["Si", 0.5396, 0.388, 0.5798], ["Ca", 0.9724, 0.1365, 0.4753], ["Ca", 0.0904, 0.5031, 0.8361], ["O", 0.6662, 0.4436, 0.5886], ["O", 0.9274, 0.6998, 0.9564], ["Ca", 0.8936, 0.2568, 0.9195], ["O", 0.0714, 0.8506, 0.8465], ["O", 0.4118, 0.6665, 0.8342], ["O", 0.6471, 0.5247, 0.9483], ["Si", 0.6193, 0.9621, 0.5706], ["Ca", 0.1887, 0.0962, 0.6372], ["O", 0.1586, 0.5975, 0.9745], ["O", 0.0352, 0.2519, 0.5231], ["Si", 0.2257, 0.584, 0.6711], ["O", 0.4772, 0.8779, 0.86], ["O", 0.3638, 0.0596, 0.6019], ["Ca", 0.4475, 0.1673, 0.5546], ["O", 0.2162, 0.484, 0.8827], ["O", 0.6191, 0.6387, 0.6284], ["Si", 0.9627, 0.2759, 0.8252], ["O", 0.5722, 0.0414, 0.9145], ["O", 0.0385, 0.2873, 0.8626], ["Ca", 0.6671, 0.6956, 0.5106], ["O", 0.0887, 0.9957, 0.4542], ["O", 0.035, 0.6969, 0.5493], ["Si", 0.3935, 0.2319, 0.842], ["O", 0.5002, 0.5865, 0.7586], ["O", 0.2771, 0.9274, 0.5448], ["O", 0.9827, 0.9142, 0.9625], ["Ca", 0.671, 0.0998, 0.7334], ["O", 0.3903, 0.142, 0.4968], ["Ca", 0.3468, 0.6926, 0.76], ["O", 0.931, 0.5304, 0.8721], ["Ca", 0.2534, 0.0302, 0.4845], ["Ca", 0.0316, 0.025, 0.7059], ["O", 0.5494, 0.2163, 0.9594], ["O", 0.65, 0.0079, 0.7885], ["O", 0.2769, 0.0235, 0.6863], ["Ca", 0.6889, 0.1917, 0.8368], ["O", 0.6991, 0.8743, 0.5484], ["O", 0.8721, 0.9413, 0.7969], ["Ca", 0.424, 0.6474, 0.6098], ["Ca", 0.1929, 0.7715, 0.5718], ["Ca", 0.515, 0.2474, 0.4741], ["O", 0.0473, 0.9947, 0.6042], ["O", 0.1812, 0.4587, 0.6775], ["Si", 0.0659, 0.0076, 0.9411], ["Ca", 0.7306, 0.9985, 0.4935], ["O", 0.1511, 0.6296, 0.7826], ["O", 0.5002, 0.0494, 0.7051], ["O", 0.4658, 0.5599, 0.9088], ["Si", 0.9361, 0.0561, 0.7795], ["O", 0.0124, 0.7687, 0.7485], ["Ca", 0.8223, 0.7441, 0.759], ["Ca", 0.0161, 0.5334, 0.9283], ["O", 0.6861, 0.2909, 0.7533], ["O", 0.627, 0.086, 0.5497], ["Ca", 0.7394, 0.8214, 0.6471]]}, "structure_after_r2scan": {"lattice_angstrom": [[11.81, 0.0, 0.0], [0.0, 11.81, 0.0], [0.0, 0.0, 35.088]], "sites_fractional": [["In", 0.993, 0.9756, 0.4029], ["In", 0.2696, 0.2852, 0.4186], ["In", 0.0251, 0.5288, 0.4229], ["In", 0.2406, 0.7639, 0.4171], ["In", 0.4927, 0.9779, 0.4383], ["In", 0.7454, 0.2141, 0.4233], ["In", 0.4953, 0.5143, 0.4268], ["In", 0.7336, 0.7946, 0.4317], ["P", 0.1292, 0.392, 0.3779], ["P", 0.3768, 0.1237, 0.3851], ["P", 0.1301, 0.8639, 0.3663], ["P", 0.3765, 0.6308, 0.3805], ["P", 0.6299, 0.3767, 0.387], ["P", 0.8813, 0.1351, 0.3747], ["P", 0.6114, 0.882, 0.3795], ["P", 0.8653, 0.6318, 0.3865], ["In", 0.0093, 0.2614, 0.3357], ["In", 0.26, 0.0115, 0.3366], ["In", 0.9856, 0.734, 0.3359], ["In", 0.2572, 0.5076, 0.3358], ["In", 0.501, 0.2495, 0.341], ["In", 0.745, 0.9973, 0.3379], ["In", 0.5029, 0.7521, 0.337], ["In", 0.7533, 0.5009, 0.3408], ["P", 0.125, 0.125, 0.2945], ["P", 0.375, 0.375, 0.2945], ["P", 0.125, 0.625, 0.2945], ["P", 0.375, 0.875, 0.2945], ["P", 0.625, 0.125, 0.2945], ["P", 0.875, 0.375, 0.2945], ["P", 0.625, 0.625, 0.2945], ["P", 0.875, 0.875, 0.2945], ["In", 0.0, 0.0, 0.2524], ["In", 0.25, 0.25, 0.2524], ["In", 0.0, 0.5, 0.2524], ["In", 0.25, 0.75, 0.2524], ["In", 0.5, 0.0, 0.2524], ["In", 0.75, 0.25, 0.2524], ["In", 0.5, 0.5, 0.2524], ["In", 0.75, 0.75, 0.2524], ["P", 0.125, 0.375, 0.2104], ["P", 0.375, 0.125, 0.2104], ["P", 0.125, 0.875, 0.2104], ["P", 0.375, 0.625, 0.2104], ["P", 0.625, 0.375, 0.2104], ["P", 0.875, 0.125, 0.2104], ["P", 0.625, 0.875, 0.2104], ["P", 0.875, 0.625, 0.2104], ["In", 0.0, 0.25, 0.1683], ["In", 0.25, 0.0, 0.1683], ["In", 0.0, 0.75, 0.1683], ["In", 0.25, 0.5, 0.1683], ["In", 0.5, 0.25, 0.1683], ["In", 0.75, 0.0, 0.1683], ["In", 0.5, 0.75, 0.1683], ["In", 0.75, 0.5, 0.1683], ["P", 0.125, 0.125, 0.1262], ["P", 0.375, 0.375, 0.1262], ["P", 0.125, 0.625, 0.1262], ["P", 0.375, 0.875, 0.1262], ["P", 0.625, 0.125, 0.1262], ["P", 0.875, 0.375, 0.1262], ["P", 0.625, 0.625, 0.1262], ["P", 0.875, 0.875, 0.1262], ["In", 0.0023, 0.9983, 0.0823], ["In", 0.2495, 0.2455, 0.086], ["In", 0.9924, 0.5051, 0.0858], ["In", 0.2553, 0.7458, 0.0842], ["In", 0.5002, 0.9998, 0.084], ["In", 0.7552, 0.2459, 0.0818], ["In", 0.505, 0.5006, 0.0834], ["In", 0.7501, 0.7504, 0.0824], ["P", 0.1262, 0.3791, 0.0476], ["P", 0.3612, 0.1144, 0.0418], ["P", 0.1194, 0.853, 0.0406], ["P", 0.39, 0.6346, 0.0396], ["P", 0.6261, 0.3743, 0.04], ["P", 0.8935, 0.1331, 0.0365], ["P", 0.6269, 0.8833, 0.0394], ["P", 0.8664, 0.6149, 0.0399], ["In", 0.0001, 0.3007, 0.9971], ["In", 0.2572, 0.9645, 0.0013], ["In", 0.0304, 0.6938, 0.9976], ["In", 0.2627, 0.4895, 0.0078], ["In", 0.4673, 0.2671, 0.0074], ["In", 0.7632, 0.0019, 0.9982], ["In", 0.4956, 0.7756, 0.9937], ["In", 0.7461, 0.4912, 0.9907], ["O", 0.5146, 0.2543, 0.5981], ["Ca", 0.1074, 0.8241, 0.7828], ["O", 0.8296, 0.3391, 0.7008], ["O", 0.6644, 0.2335, 0.8979], ["Ca", 0.726, 0.4418, 0.8583], ["O", 0.5579, 0.4373, 0.8269], ["Ca", 0.5039, 0.3798, 0.7692], ["O", 0.9168, 0.1186, 0.8128], ["O", 0.48, 0.9073, 0.5584], ["Si", 0.8787, 0.8003, 0.9408], ["O", 0.1683, 0.2335, 0.464], ["O", 0.8489, 0.4842, 0.6206], ["Ca", 0.6525, 0.8575, 0.8996], ["Si", 0.6926, 0.3098, 0.702], ["Si", 0.621, 0.1424, 0.9307], ["Si", 0.3552, 0.9303, 0.5784], ["O", 0.6524, 0.6356, 0.8794], ["O", 0.6208, 0.1038, 0.4406], ["Ca", 0.8395, 0.4098, 0.7656], ["Ca", 0.0156, 0.3415, 0.68], ["O", 0.3704, 0.2972, 0.8793], ["Ca", 0.7948, 0.5343, 0.6788], ["Ca", 0.8387, 0.6762, 0.8489], ["Ca", 0.1417, 0.5854, 0.5055], ["Ca", 0.9778, 0.5922, 0.5905], ["Ca", 0.8763, 0.8164, 0.5524], ["Ca", 0.3809, 0.9772, 0.9119], ["Ca", 0.5352, 0.5894, 0.6902], ["O", 0.9633, 0.5296, 0.7228], ["O", 0.5932, 0.8594, 0.4715], ["O", 0.378, 0.8823, 0.9689], ["Si", 0.7179, 0.9204, 0.811], ["Ca", 0.5869, 0.618, 0.8064], ["Si", 0.3601, 0.9859, 0.7173], ["O", 0.7085, 0.696, 0.6986], ["O", 0.7341, 0.1223, 0.9566], ["Ca", 0.5148, 0.1102, 0.643], ["Ca", 0.9817, 0.8264, 0.4764], ["O", 0.8561, 0.8142, 0.8956], ["O", 0.0417, 0.4291, 0.4728], ["Ca", 0.1646, 0.2813, 0.8912], ["O", 0.6191, 0.9616, 0.6168], ["O", 0.8113, 0.7377, 0.4814], ["O", 0.6676, 0.1965, 0.6762], ["O", 0.5168, 0.5957, 0.4792], ["O", 0.8003, 0.2997, 0.8225], ["O", 0.0502, 0.0096, 0.7674], ["O", 0.5346, 0.3151, 0.5282], ["Ca", 0.9821, 0.0968, 0.5602], ["O", 0.8546, 0.9257, 0.4354], ["Ca", 0.1911, 0.1628, 0.7837], ["O", 0.0778, 0.6784, 0.9079], ["Ca", 0.3907, 0.4743, 0.5126], ["O", 0.3924, 0.3816, 0.4488], ["Ca", 0.2581, 0.8063, 0.6691], ["O", 0.9107, 0.9787, 0.5159], ["O", 0.2891, 0.8369, 0.8043], ["O", 0.0858, 0.8795, 0.6574], ["O", 0.451, 0.4712, 0.5745], ["O", 0.4773, 0.1521, 0.8302], ["O", 0.5593, 0.7249, 0.9409], ["O", 0.7936, 0.2013, 0.4803], ["O", 0.1819, 0.0115, 0.9491], ["Si", 0.1077, 0.7686, 0.8766], ["O", 0.3369, 0.6061, 0.6621], ["O", 0.1463, 0.6474, 0.6949], ["Ca", 0.4881, 0.3674, 0.9241], ["O", 0.9692, 0.0547, 0.9194], ["O", 0.3221, 0.0547, 0.7561], ["Si", 0.7373, 0.528, 0.5965], ["Ca", 0.8346, 0.1387, 0.6455], ["O", 0.7313, 0.9787, 0.8526], ["Ca", 0.3759, 0.4737, 0.8462], ["Si", 0.0549, 0.6302, 0.7312], ["O", 0.8476, 0.1787, 0.5873], ["O", 0.3705, 0.3853, 0.9771], ["O", 0.0981, 0.9032, 0.8901], ["O", 0.0597, 0.3009, 0.9429], ["Ca", 0.2516, 0.597, 0.9174], ["O", 0.9143, 0.7582, 0.6173], ["O", 0.6925, 0.7877, 0.8102], ["O", 0.2572, 0.1376, 0.8434], ["O", 0.0312, 0.1556, 0.6642], ["O", 0.2128, 0.4029, 0.5167], ["Ca", 0.4251, 0.7774, 0.4995], ["O", 0.3045, 0.6558, 0.5329], ["O", 0.8697, 0.3915, 0.9675], ["Si", 0.9736, 0.8769, 0.6306], ["Ca", 0.7395, 0.2408, 0.5444], ["O", 0.3362, 0.3118, 0.8039], ["Ca", 0.4301, 0.9859, 0.8037], ["O", 0.1156, 0.6702, 0.4472], ["O", 0.6299, 0.4269, 0.6914], ["O", 0.3221, 0.8265, 0.6066], ["O", 0.7882, 0.5999, 0.5608], ["O", 0.1627, 0.6273, 0.6177], ["O", 0.3576, 0.8466, 0.7242], ["O", 0.3381, 0.8699, 0.4515], ["Ca", 0.9232, 0.9712, 0.8626], ["Si", 0.5735, 0.6069, 0.9166], ["O", 0.247, 0.7485, 0.8725], ["O", 0.7813, 0.5698, 0.7942], ["O", 0.0095, 0.3247, 0.7954], ["O", 0.7739, 0.867, 0.9603], ["O", 0.8521, 0.0681, 0.737], ["O", 0.874, 0.9455, 0.6534], ["Si", 0.3478, 0.7775, 0.8409], ["Si", 0.1173, 0.3285, 0.4952], ["Si", 0.5372, 0.3665, 0.5732], ["Ca", 0.9713, 0.128, 0.4744], ["Ca", 0.0621, 0.5072, 0.828], ["O", 0.6692, 0.4139, 0.5789], ["O", 0.8951, 0.6712, 0.9558], ["Ca", 0.8821, 0.2267, 0.9233], ["O", 0.0342, 0.7599, 0.8377], ["O", 0.4001, 0.6597, 0.8255], ["O", 0.636, 0.5061, 0.9423], ["Si", 0.615, 0.9422, 0.5711], ["Ca", 0.1759, 0.0615, 0.6348], ["O", 0.146, 0.5778, 0.9738], ["O", 0.042, 0.2425, 0.5212], ["Si", 0.2015, 0.569, 0.659], ["O", 0.434, 0.8675, 0.8608], ["O", 0.3568, 0.0529, 0.5995], ["Ca", 0.4574, 0.1361, 0.5474], ["O", 0.1861, 0.4692, 0.8751], ["O", 0.659, 0.6042, 0.6249], ["Si", 0.9305, 0.2561, 0.8257], ["O", 0.5664, 0.0248, 0.9151], ["O", 0.9812, 0.2502, 0.8677], ["Ca", 0.6746, 0.6712, 0.5148], ["O", 0.0832, 0.9833, 0.4537], ["O", 0.0284, 0.705, 0.5369], ["Si", 0.3652, 0.2252, 0.8397], ["O", 0.4813, 0.565, 0.7519], ["O", 0.267, 0.9332, 0.5424], ["O", 0.0001, 0.8638, 0.956], ["Ca", 0.6514, 0.0829, 0.7303], ["O", 0.4201, 0.0923, 0.4849], ["Ca", 0.3347, 0.6786, 0.7592], ["O", 0.9076, 0.5114, 0.8674], ["Ca", 0.2468, 0.0222, 0.4816], ["Ca", 0.009, 1.0, 0.7009], ["O", 0.5207, 0.2036, 0.9554], ["O", 0.6315, 0.9997, 0.7875], ["O", 0.267, 0.0057, 0.6836], ["Ca", 0.66, 0.1633, 0.8367], ["O", 0.6891, 0.8348, 0.5579], ["O", 0.8539, 0.9217, 0.7939], ["Ca", 0.3602, 0.6227, 0.5952], ["Ca", 0.1611, 0.789, 0.5699], ["Ca", 0.515, 0.2412, 0.4672], ["O", 0.0244, 0.9352, 0.5915], ["O", 0.161, 0.4415, 0.6629], ["Si", 0.0646, 0.9657, 0.9312], ["Ca", 0.7308, 0.9992, 0.489], ["O", 0.1368, 0.6171, 0.7693], ["O", 0.4846, 0.0314, 0.7036], ["O", 0.4485, 0.553, 0.9058], ["Si", 0.9169, 0.0355, 0.7752], ["O", 0.9895, 0.7513, 0.7376], ["Ca", 0.8021, 0.7208, 0.7527], ["Ca", 0.9903, 0.5094, 0.9246], ["O", 0.6583, 0.2759, 0.7462], ["O", 0.6366, 0.0581, 0.5461], ["Ca", 0.7244, 0.794, 0.6416]]}, "definitions": "The barrier for holes is the channel's valence edge less the insulator's, and that for electrons is the insulator's conduction edge less the channel's. By our own rule, the glass's valence edge passes over one filled level for every 20 anions, which in oxides usually puts it 0.2 to 0.7 eV under the highest, and with nitrogen can put it further. Its conduction edge passes over up to as many empty levels that are spread over fewer than ten atoms.", "run_times": ["r²SCAN and HSE06 on the channel's crystal in our DFT code (8 atoms): 28 s on 16 vCPUs (AMD EPYC).", "melt, quench and vibrations of the glass with PET-MAD, 6 runs (115 atoms): 1,193 to 2,113 s each on 4 vCPUs (Intel Xeon).", "r²SCAN relaxation of the glass in our DFT code, 6 runs (115 atoms): 186 to 749 s each on 16 vCPUs (AMD EPYC).", "levels of the glass in our DFT code, once with HSE06 and twice with dielectric-dependent PBE0, 6 runs (115 atoms): 310 to 515 s each on 16 vCPUs (AMD EPYC).", "melt and quench of the insulator on the channel with PET-MAD, 10 runs (254 atoms): 796 to 2,909 s each on 16 vCPUs (AMD EPYC, Intel Xeon).", "r²SCAN relaxation of the stack in our DFT code, 10 runs (254 atoms): 269 to 542 s each on 16 vCPUs (AMD EPYC, Intel Xeon)."]}